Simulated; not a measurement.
{"property": "migration barrier of a dopant or an impurity", "host": "Au", "host_structure": "fcc", "guest": "H", "defect": "interstitial H", "definition": "The highest point of the lowest path that was found on which the guest can travel without end in at least one direction, counted from the defect's lowest form (a form is a relaxed local minimum). As for diffusion in equilibrium, the path needn't pass through that form, though a guest that starts there has to get out of it first. The guest may take a host atom's site while that atom stays beside it (within 3.3 Å for the lowest form, unless the path has a lower one, and about 4.7 Å on the way). It leaves out the energy to form the defect, and any trapping at others.", "method": "Plane-wave PAW DFT in our DFT code, on the host's r²SCAN lattice, with the supercell fixed and all atoms free. Forms were relaxed from many starts and joined by climbing-image elastic bands, in r²SCAN at 420 eV, in 108 sites with 2×2×2 k-points. In all it took 7 relaxations and 7 bands in r²SCAN. r²SCAN's barrier is from single points on the deciding structures, at 520 eV with 4×4×4 k-points. It has no spin polarisation. There is no zero-point, thermal, spin–orbit or added dispersion term.", "known_errors": "r²SCAN missed 13 measured barriers of H, C, N and O in elemental metals by 0.18 eV on average (at worst 0.60 too high). No compound was checked. The search can miss a lower form or path. A second one, with other random starts and twice the effort, moved 3 of 97 barriers by over 0.1 eV. VASP, on the same structures, came within 0.02 eV of 18 r²SCAN barriers of closed-shell defects in hosts with a gap, on average, and 0.11 at worst.", "migration_barrier_eV": {"r2SCAN": 0.18}, "r2SCAN_barrier_is_for_travel": "in all three dimensions", "directions": {"about": "These are r²SCAN's as relaxed, and those by extent count from form A. Directions and planes are in the conventional cell, and stand for their equivalents, which together may span more dimensions than one path does. All but the lowest had a lighter search, and so are upper bounds.", "r2SCAN_barriers_by_extent_of_travel_eV": {"in all three dimensions": 0.11}}, "path": {"about": "Structures and energies here are r²SCAN's as relaxed, before the final single points, and energies count from form A. A letter stands for all of a form's copies by symmetry, and a hop may be taken either way. Up to five of the lowest forms are listed, with those on the path. Other atoms than those named may lie well off their sites.", "forms": {"A": {"r2SCAN_energy_eV": 0.0, "is": "H between the sites. Nearest to the guest are 4 Au at 1.90 Å."}}, "hops": [{"hop": 1, "between": ["A", "A"], "largest_moves": "H by 2.0 Å", "r2SCAN_energies_along_it_eV": [0.0, 0.06, 0.08, 0.11, 0.09, 0.07, 0.05, 0.0], "is_the_highest": true}], "a_sequence_of_hops_that_repeats": [1], "at_the_highest_saddle": "Nearest to the guest are 2 Au at 1.82 Å and 2 Au at 2.17 Å."}, "r2SCAN_as_relaxed_by_sites_in_the_supercell_eV": {"108": 0.11}, "structures": {"about": "The cells are the host's r²SCAN ones. The atoms are those within 4.5 Å of the guest, in Å from it, as r²SCAN relaxed them. The saddle needn't lie beside the lowest form.", "space_group": "Fm-3m (225)", "conventional_cell_ang": [[4.125, 0.0, 0.0], [0.0, 4.125, 0.0], [0.0, 0.0, 4.125]], "supercell_ang": [[0.0, 0.0, 12.374], [12.374, 0.0, 0.0], [0.0, 12.374, 0.0]], "lowest_form": ["H 0.00 0.00 0.00", "Au -1.09 1.10 1.09", "Au -1.09 -1.10 -1.10", "Au 1.10 1.09 -1.10", "Au 1.11 -1.10 1.09", "Au -3.09 -1.03 1.03", "Au -3.09 1.03 -1.03", "Au -1.02 -1.03 3.10", "Au 1.04 1.03 3.10", "Au -1.02 -3.10 1.03", "Au -1.02 3.10 -1.04", "Au -1.02 1.03 -3.10", "Au 1.04 3.10 1.03", "Au 1.04 -3.10 -1.04", "Au 3.11 1.03 1.03", "Au 1.04 -1.03 -3.10", "Au 3.11 -1.03 -1.04"], "highest_saddle": ["H 0.00 0.00 0.00", "Au 0.00 0.39 1.78", "Au 0.00 -1.78 -0.39", "Au 2.11 0.37 -0.37", "Au -2.11 0.37 -0.37", "Au 0.00 2.49 -0.37", "Au 0.00 0.37 -2.49", "Au -2.07 -1.71 1.71", "Au 2.07 -1.71 1.71", "Au 2.07 2.44 1.70", "Au -2.07 2.44 1.70", "Au -2.07 -1.70 -2.44", "Au 2.07 -1.70 -2.44", "Au -2.06 2.43 -2.43", "Au 2.06 2.43 -2.43", "Au 0.00 -1.71 3.77", "Au 0.00 -3.77 1.71", "Au 2.07 0.36 3.78", "Au -2.07 0.36 3.78", "Au -2.07 -3.78 -0.36", "Au 2.07 -3.78 -0.36", "Au -4.13 0.36 1.71", "Au 4.13 0.36 1.71", "Au -4.13 -1.71 -0.36", "Au 4.13 -1.71 -0.36", "Au 0.00 2.43 3.78", "Au 0.00 -3.78 -2.43"]}, "warnings_in_any_run_including_those_set_aside": {"cutoff_below_recommended": "The cutoff of 420 eV is below the recommended 500 eV."}, "run_times": ["a stretch of the search, which is many r²SCAN relaxations and elastic bands, in our DFT code (109 atoms): 6,107 s on 32 vCPUs (AMD EPYC).", "r²SCAN single point, at the higher cutoff and on the finer mesh, in our DFT code, 2 runs (109 atoms): 440 to 475 s each on 16 vCPUs (AMD EPYC)."]}